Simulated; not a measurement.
{"series": "Ti(N(CH3)2)2Cl* + AlH3Cl* → TiH(N(CH3)2)2Cl* + AlH2Cl*, on the clean faces of conductors", "what_changes": "the face", "about": "These values are gathered from the members' own records, and the series may have further members that aren't given here. A pair of members is compared in the methods that have both. The methods disagree on it if two put it in opposite orders, each by more than any stated margin, and it's otherwise too close to tell if one is within that margin. Signs are counted likewise. A percentage is null where the mean size is within the margin. Agreement between methods doesn't show that they're right.", "quantities": [{"quantity": "the reaction's energy, in eV", "methods_and_checks": ["Plane-wave PAW DFT. rev-vdW-DF2 made the structures and vibrations, from starts that learned potentials proposed, and r²SCAN+rVV10, optB88-vdW and RPBE are single points on those structures. optB88-vdW is close kin to rev-vdW-DF2, so their agreement shows little, and RPBE has no dispersion, so it binds large fragments too weakly. A star marks what is adsorbed. Each fragment is alone in its cell on a clean face, where a film that grows is crowded and rough. Energies are electronic, with no zero-point energy unless they say so. Against 9 binding energies of H, O and small molecules on Ru, Rh and Ir, derived from measurements, the mean absolute error was 0.33 eV (29% of the mean size) in rev-vdW-DF2, 0.49 (43%) in r²SCAN+rVV10, 0.33 (29%) in optB88-vdW and 0.29 (25%) in RPBE. In rev-vdW-DF2, all of them were too strong. RPBE's error is mostly that of NH₃ and two alkanes, which it binds too weakly or not at all. In rev-vdW-DF2, 7 differences between them of over 0.2 eV (0.61 on average) were 25% off, and 100% had the right sign. So rev-vdW-DF2 missed our pass mark (0.2 eV and 25%, with differences under 50% off and 85% right in sign). Trends between faces are barely tested. No measured case had a halogen, a precursor or a large ligand, or was on Mo or a compound. In all 26 whole reactions that were checked against tabulated enthalpies (of metal halides, carbonyls and RuO₄), all four methods put the way from the gaseous precursor to the film too far uphill, by a mean 1.6 to 1.9 eV a molecule (47% to 57% of the mean size). Their spread doesn't show this error, and how it's shared among the steps is unknown."], "members": [{"member": "Al₃Ti(110)", "rev-vdW-DF2": -0.37, "r²SCAN+rVV10": -0.39, "optB88-vdW": -0.39, "RPBE": -0.33}, {"member": "γ-TiAl(110)", "note": "AlH3Cl* is 0.11 eV higher in rev-vdW-DF2 in the lowest pose found with no bond past the usual limit. AlH2Cl* is 0.14 eV higher in rev-vdW-DF2 in the lowest pose found with no bond past the usual limit.", "rev-vdW-DF2": -0.21, "r²SCAN+rVV10": -0.19, "optB88-vdW": -0.17, "RPBE": -0.07}], "agreement": {"margin": 0.05, "all methods but RPBE": {"on_each_member's_sign": {"agree": 2, "disagree": 0}, "on_each_pair's_order": {"agree": 1, "disagree": 0}}, "all methods": {"on_each_member's_sign": {"agree": 2, "disagree": 0}, "on_each_pair's_order": {"agree": 1, "disagree": 0}}, "r²SCAN+rVV10 against rev-vdW-DF2": {"on_each_member's_sign": {"agree": 2, "disagree": 0}, "on_each_pair's_order": {"agree": 1, "disagree": 0}, "mean_difference": 0.0, "mean_absolute_difference_as_percent_of_the_mean_size": 6.9, "mean_absolute_difference_in_changes_between_members_as_percent_of_their_mean_size": 25.0}, "optB88-vdW against rev-vdW-DF2": {"on_each_member's_sign": {"agree": 2, "disagree": 0}, "on_each_pair's_order": {"agree": 1, "disagree": 0}, "mean_difference": 0.01, "mean_absolute_difference_as_percent_of_the_mean_size": 10.3, "mean_absolute_difference_in_changes_between_members_as_percent_of_their_mean_size": 37.5}, "RPBE against rev-vdW-DF2": {"on_each_member's_sign": {"agree": 2, "disagree": 0}, "on_each_pair's_order": {"agree": 1, "disagree": 0}, "mean_difference": 0.09, "mean_absolute_difference_as_percent_of_the_mean_size": 31.0, "mean_absolute_difference_in_changes_between_members_as_percent_of_their_mean_size": 62.5}}}, {"quantity": "the barrier, as the rise from the reactants to the highest of them, the top and the products, in eV", "methods_and_checks": ["Plane-wave PAW DFT. rev-vdW-DF2 made the structures and vibrations, from starts that learned potentials proposed, and r²SCAN+rVV10, optB88-vdW and RPBE are single points on those structures. optB88-vdW is close kin to rev-vdW-DF2, so their agreement shows little, and RPBE has no dispersion, so it binds large fragments too weakly. A star marks what is adsorbed. Each fragment is alone in its cell on a clean face, where a film that grows is crowded and rough. Energies are electronic, with no zero-point energy unless they say so. Against 15 barriers of small molecules on Ru, Rh, Ir and NiAl, derived from measurements (three are those of functionals that match molecular beams, one of them RPBE), the mean absolute error was 0.41 eV (46% of the mean size) in rev-vdW-DF2, 0.50 (55%) in r²SCAN+rVV10, 0.35 (39%) in optB88-vdW and 0.16 (18%) in RPBE. On average rev-vdW-DF2 put the 7 from the gas 0.56 eV (77%) too low, the 5 splittings on the surface 0.29 eV (31%) too low and the 3 recombinations 0.28 eV (22%) too high. In rev-vdW-DF2, 29 differences between them of over 0.2 eV (0.87 on average) were 58% off, and 86% had the right sign. So rev-vdW-DF2 missed our pass mark (0.2 eV and 25%, with differences under 50% off and 85% right in sign). RPBE met it. Trends between faces are barely tested. No measured case had a halogen, a precursor or a large ligand, or was on Mo or a silicide. In all 26 whole reactions that were checked against tabulated enthalpies (of metal halides, carbonyls and RuO₄), all four methods put the way from the gaseous precursor to the film too far uphill, by a mean 1.6 to 1.9 eV a molecule (47% to 57% of the mean size). Their spread doesn't show this error, and how it's shared among the steps is unknown."], "members": [{"member": "Al₃Ti(110)", "rev-vdW-DF2": 0.41, "r²SCAN+rVV10": 0.46, "optB88-vdW": 0.39, "RPBE": 0.49}, {"member": "γ-TiAl(110)", "note": "AlH3Cl* is 0.11 eV higher in rev-vdW-DF2 in the lowest pose found with no bond past the usual limit. AlH2Cl* is 0.14 eV higher in rev-vdW-DF2 in the lowest pose found with no bond past the usual limit.", "rev-vdW-DF2": 0.34, "r²SCAN+rVV10": 0.36, "optB88-vdW": 0.37, "RPBE": 0.38}], "agreement": {"margin": 0.05, "all methods but RPBE": {"on_each_member's_sign": {"agree": 2, "disagree": 0}, "on_each_pair's_order": {"agree": 0, "disagree": 0, "too_close_to_tell": 1}}, "all methods": {"on_each_member's_sign": {"agree": 2, "disagree": 0}, "on_each_pair's_order": {"agree": 0, "disagree": 0, "too_close_to_tell": 1}}, "r²SCAN+rVV10 against rev-vdW-DF2": {"on_each_member's_sign": {"agree": 2, "disagree": 0}, "on_each_pair's_order": {"agree": 1, "disagree": 0}, "mean_difference": 0.035, "mean_absolute_difference_as_percent_of_the_mean_size": 9.3, "mean_absolute_difference_in_changes_between_members_as_percent_of_their_mean_size": 42.9}, "optB88-vdW against rev-vdW-DF2": {"on_each_member's_sign": {"agree": 2, "disagree": 0}, "on_each_pair's_order": {"agree": 0, "disagree": 0, "too_close_to_tell": 1}, "mean_difference": 0.005, "mean_absolute_difference_as_percent_of_the_mean_size": 6.7, "mean_absolute_difference_in_changes_between_members_as_percent_of_their_mean_size": 71.4}, "RPBE against rev-vdW-DF2": {"on_each_member's_sign": {"agree": 2, "disagree": 0}, "on_each_pair's_order": {"agree": 1, "disagree": 0}, "mean_difference": 0.06, "mean_absolute_difference_as_percent_of_the_mean_size": 16.0, "mean_absolute_difference_in_changes_between_members_as_percent_of_their_mean_size": 57.1}}}]}